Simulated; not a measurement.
{"material": "amorphous Si₁O₁.₄₅N₀.₃₆ on 4H-SiC", "family": "amorphous insulators on GaN and silicon carbide", "design": {"channel": "4H-SiC", "host": "Si", "guest": null, "share": 0.3, "nitrogen": 0.2}, "what": "one periodic stack of amorphous Si₁O₁.₄₅N₀.₃₆ and 4H-SiC(0001), with two interfaces", "formula": "C120H24N16O66Si159", "method": "Quenched from the melt with the learned potential PET-MAD, and partly relaxed in r²SCAN with the channel's inner planes held. The barriers use this stack's line-up, HSE06 edges for the channel, and dielectric-dependent PBE0 edges for the vibrating glass. The channel is two mirrored halves, whose backs are capped with hydrogen and face each other across a gap.", "check_against_measurements": {"summary": "Barriers for holes were compared with 18 photoemission values from three groups, mostly of simple oxides on GaN. A change of insulator within one group's values was 0.63 eV off, against 1.03 eV for predicting no change, but among the metal oxides alone it was hardly better than predicting no change. Barriers for electrons failed the same check (1.6 eV off, no better than no change), and oxynitrides, the interface's own dipole and the other properties are unchecked.", "properties": {"barrier for holes": {"bar": "missed, with an error in a change of 0.63 eV, where 0.5 was allowed and predicting no change gives 1.03", "least_change_taken_as_resolved": "0.65 eV"}}, "failed": {"barrier for electrons": "an error in a change of 1.63 eV, against a bar of 0.50 and 1.60 for predicting no change"}}, "known_limit": "Against 12 measured cases on GaN and SiC, ten of this method's conduction edges were within about 0.8 eV, as often high as low. MgO's was about 3 eV too low, and that of an oxide of Al and Ti 1.5 eV too high. So a change in the barrier for electrons between insulators was no better than predicting none.", "caveats": ["By our own rule, a cell is partly crystallised if its cations' strongest Bragg peak is over half a perfect crystal's. Glassy ones have 0.15 to 0.4 of it, and some lie between.", "The hybrid's gaps of these glasses can miss those of real films by about 2 eV either way. Silica's is 9.9 eV against a measured 8.9 (Afanas'ev and Stesmans, 2000), and MgO's barriers on GaN are 2.3 eV for holes and 0.1 for electrons, against a measured 1.2 and 2.8 (Supardan and colleagues, 2019)."], "against_photoemission": "This very pair wasn't compared. In the check's SiO₂ on 4H-SiC, the insulator's conduction edge over the channel's valence edge is 0.13 eV above one group's measured value, and the barrier for holes is 0.88 eV above one group's measured value. Nitrogen moves the valence edge, and this design may miss by another amount.", "quench_ps": 13.8, "partly_crystallised": false, "strongest_bragg_peak_of_the_cations": 0.22, "barriers_ev": {"electrons": 1.838, "holes": 2.413}, "r2scan_gap_at_one_k_point_ev": 1.033, "largest_force_left_ev_angstrom": 0.061, "structure_from_learned_potential": {"lattice_angstrom": [[9.228, 5.328, 0.0], [-9.228, 5.328, 0.0], [0.0, 0.0, 46.844]], "sites_fractional": [["Si", 0.0003, 0.5087, 0.5863], ["Si", 0.1648, 0.8367, 0.5846], ["Si", 0.0021, 0.0019, 0.5843], ["Si", 0.1674, 0.3323, 0.5859], ["Si", 0.334, 0.6651, 0.5875], ["Si", 0.3358, 0.169, 0.5834], ["Si", 0.4968, 0.4989, 0.5827], ["Si", 0.6578, 0.8292, 0.5867], ["Si", 0.4899, 0.9926, 0.5841], ["Si", 0.6649, 0.3397, 0.5838], ["Si", 0.8366, 0.6753, 0.5863], ["Si", 0.8328, 0.169, 0.5813], ["C", 0.1677, 0.6695, 0.5727], ["C", 0.3303, 0.001, 0.5705], ["C", 0.1668, 0.1678, 0.5715], ["C", 0.329, 0.4973, 0.5713], ["C", 0.4985, 0.8326, 0.571], ["C", 0.4997, 0.3339, 0.5691], ["C", 0.6671, 0.6688, 0.5723], ["C", 0.8308, 1.0, 0.5736], ["C", 0.6642, 0.1672, 0.5734], ["C", 0.8339, 0.5054, 0.5723], ["C", 0.9989, 0.8358, 0.5703], ["C", 0.0001, 0.3374, 0.5733], ["Si", 0.1672, 0.6674, 0.532], ["Si", 0.3322, 0.9995, 0.5307], ["Si", 0.1674, 0.1671, 0.5311], ["Si", 0.3322, 0.4994, 0.5314], ["Si", 0.4991, 0.8322, 0.5314], ["Si", 0.4998, 0.3335, 0.5301], ["Si", 0.6669, 0.6673, 0.5316], ["Si", 0.8323, 0.9994, 0.5314], ["Si", 0.666, 0.1664, 0.5312], ["Si", 0.8337, 0.5022, 0.5315], ["Si", 0.9998, 0.8334, 0.5308], ["Si", 0.0006, 0.3347, 0.5314], ["C", 0.1667, 0.5, 0.5179], ["C", 0.3333, 0.8333, 0.5179], ["C", 0.1667, 1.0, 0.5179], ["C", 0.3333, 0.3333, 0.5179], ["C", 0.5, 0.6667, 0.5179], ["C", 0.5, 0.1667, 0.5179], ["C", 0.6667, 0.5, 0.5179], ["C", 0.8333, 0.8333, 0.5179], ["C", 0.6667, 1.0, 0.5179], ["C", 0.8333, 0.3333, 0.5179], ["C", 0.0, 0.6667, 0.5179], ["C", 0.0, 0.1667, 0.5179], ["Si", 0.1667, 0.5, 0.4775], ["Si", 0.3333, 0.8333, 0.4775], ["Si", 0.1667, 1.0, 0.4775], ["Si", 0.3333, 0.3333, 0.4775], ["Si", 0.5, 0.6667, 0.4775], ["Si", 0.5, 0.1667, 0.4775], ["Si", 0.6667, 0.5, 0.4775], ["Si", 0.8333, 0.8333, 0.4775], ["Si", 0.6667, 1.0, 0.4775], ["Si", 0.8333, 0.3333, 0.4775], ["Si", 0.0, 0.6667, 0.4775], ["Si", 0.0, 0.1667, 0.4775], ["C", 0.1667, 0.6667, 0.464], ["C", 0.3333, 0.0, 0.464], ["C", 0.1667, 0.1667, 0.464], ["C", 0.3333, 0.5, 0.464], ["C", 0.5, 0.8333, 0.464], ["C", 0.5, 0.3333, 0.464], ["C", 0.6667, 0.6667, 0.464], ["C", 0.8333, 0.0, 0.464], ["C", 0.6667, 0.1667, 0.464], ["C", 0.8333, 0.5, 0.464], ["C", 0.0, 0.8333, 0.464], ["C", 0.0, 0.3333, 0.464], ["Si", 0.1667, 0.6667, 0.4238], ["Si", 0.3333, 0.0, 0.4238], ["Si", 0.1667, 0.1667, 0.4238], ["Si", 0.3333, 0.5, 0.4238], ["Si", 0.5, 0.8333, 0.4238], ["Si", 0.5, 0.3333, 0.4238], ["Si", 0.6667, 0.6667, 0.4238], ["Si", 0.8333, 0.0, 0.4238], ["Si", 0.6667, 0.1667, 0.4238], ["Si", 0.8333, 0.5, 0.4238], ["Si", 0.0, 0.8333, 0.4238], ["Si", 0.0, 0.3333, 0.4238], ["C", 1.0, 0.5, 0.4104], ["C", 0.1667, 0.8333, 0.4104], ["C", 0.0, 0.0, 0.4104], ["C", 0.1667, 0.3333, 0.4104], ["C", 0.3333, 0.6667, 0.4104], ["C", 0.3333, 0.1667, 0.4104], ["C", 0.5, 0.5, 0.4104], ["C", 0.6667, 0.8333, 0.4104], ["C", 0.5, 1.0, 0.4104], ["C", 0.6667, 0.3333, 0.4104], ["C", 0.8333, 0.6667, 0.4104], ["C", 0.8333, 0.1667, 0.4104], ["Si", 1.0, 0.5, 0.37], ["Si", 0.1667, 0.8333, 0.37], ["Si", 0.0, 0.0, 0.37], ["Si", 0.1667, 0.3333, 0.37], ["Si", 0.3333, 0.6667, 0.37], ["Si", 0.3333, 0.1667, 0.37], ["Si", 0.5, 0.5, 0.37], ["Si", 0.6667, 0.8333, 0.37], ["Si", 0.5, 1.0, 0.37], ["Si", 0.6667, 0.3333, 0.37], ["Si", 0.8333, 0.6667, 0.37], ["Si", 0.8333, 0.1667, 0.37], ["C", 0.1667, 0.6667, 0.3565], ["C", 0.3333, 0.0, 0.3565], ["C", 0.1667, 0.1667, 0.3565], ["C", 0.3333, 0.5, 0.3565], ["C", 0.5, 0.8333, 0.3565], ["C", 0.5, 0.3333, 0.3565], ["C", 0.6667, 0.6667, 0.3565], ["C", 0.8333, 0.0, 0.3565], ["C", 0.6667, 0.1667, 0.3565], ["C", 0.8333, 0.5, 0.3565], ["C", 0.0, 0.8333, 0.3565], ["C", 0.0, 0.3333, 0.3565], ["H", 0.1667, 0.6667, 0.3337], ["H", 0.3333, 0.0, 0.3337], ["H", 0.1667, 0.1667, 0.3337], ["H", 0.3333, 0.5, 0.3337], ["H", 0.5, 0.8333, 0.3337], ["H", 0.5, 0.3333, 0.3337], ["H", 0.6667, 0.6667, 0.3337], ["H", 0.8333, 0.0, 0.3337], ["H", 0.6667, 0.1667, 0.3337], ["H", 0.8333, 0.5, 0.3337], ["H", 0.0, 0.8333, 0.3337], ["H", 0.0, 0.3333, 0.3337], ["Si", 0.005, 0.513, 0.0002], ["Si", 0.1729, 0.8388, 0.0008], ["Si", 0.0032, 0.9968, 0.9973], ["Si", 0.1676, 0.3337, 0.9989], ["Si", 0.3368, 0.6717, 0.9978], ["Si", 0.3324, 0.1676, 0.0033], ["Si", 0.4992, 0.5039, 0.0018], ["Si", 0.6654, 0.8386, 0.9993], ["Si", 0.5013, 0.9997, 0.0013], ["Si", 0.656, 0.3315, 0.0002], ["Si", 0.8294, 0.663, 0.0005], ["Si", 0.832, 0.1826, 0.9975], ["C", 0.1712, 0.6728, 0.0138], ["C", 0.3361, 0.0032, 0.0146], ["C", 0.1625, 0.165, 0.0131], ["C", 0.3304, 0.5006, 0.0128], ["C", 0.5018, 0.8353, 0.0149], ["C", 0.4977, 0.3364, 0.0154], ["C", 0.6676, 0.6717, 0.0131], ["C", 0.838, 0.0089, 0.0094], ["C", 0.6654, 0.1702, 0.0135], ["C", 0.8294, 0.497, 0.0134], ["C", 0.9993, 0.8321, 0.0128], ["C", 0.0032, 0.3406, 0.0115], ["Si", 0.168, 0.6679, 0.0537], ["Si", 0.334, 0.9999, 0.0544], ["Si", 0.1651, 0.1661, 0.0537], ["Si", 0.3323, 0.5002, 0.0533], ["Si", 0.5, 0.8331, 0.054], ["Si", 0.5001, 0.3339, 0.0548], ["Si", 0.6667, 0.6679, 0.0537], ["Si", 0.8345, 0.0023, 0.0523], ["Si", 0.6668, 0.1672, 0.0537], ["Si", 0.8325, 0.4991, 0.0537], ["Si", 0.9997, 0.8332, 0.0535], ["Si", 0.0006, 0.3346, 0.053], ["C", 0.1667, 0.5, 0.0671], ["C", 0.3333, 0.8333, 0.0671], ["C", 0.1667, 1.0, 0.0671], ["C", 0.3333, 0.3333, 0.0671], ["C", 0.5, 0.6667, 0.0671], ["C", 0.5, 0.1667, 0.0671], ["C", 0.6667, 0.5, 0.0671], ["C", 0.8333, 0.8333, 0.0671], ["C", 0.6667, 1.0, 0.0671], ["C", 0.8333, 0.3333, 0.0671], ["C", 0.0, 0.6667, 0.0671], ["C", 0.0, 0.1667, 0.0671], ["Si", 0.1667, 0.5, 0.1075], ["Si", 0.3333, 0.8333, 0.1075], ["Si", 0.1667, 1.0, 0.1075], ["Si", 0.3333, 0.3333, 0.1075], ["Si", 0.5, 0.6667, 0.1075], ["Si", 0.5, 0.1667, 0.1075], ["Si", 0.6667, 0.5, 0.1075], ["Si", 0.8333, 0.8333, 0.1075], ["Si", 0.6667, 1.0, 0.1075], ["Si", 0.8333, 0.3333, 0.1075], ["Si", 0.0, 0.6667, 0.1075], ["Si", 0.0, 0.1667, 0.1075], ["C", 0.1667, 0.6667, 0.121], ["C", 0.3333, 0.0, 0.121], ["C", 0.1667, 0.1667, 0.121], ["C", 0.3333, 0.5, 0.121], ["C", 0.5, 0.8333, 0.121], ["C", 0.5, 0.3333, 0.121], ["C", 0.6667, 0.6667, 0.121], ["C", 0.8333, 0.0, 0.121], ["C", 0.6667, 0.1667, 0.121], ["C", 0.8333, 0.5, 0.121], ["C", 0.0, 0.8333, 0.121], ["C", 0.0, 0.3333, 0.121], ["Si", 0.1667, 0.6667, 0.1613], ["Si", 0.3333, 0.0, 0.1613], ["Si", 0.1667, 0.1667, 0.1613], ["Si", 0.3333, 0.5, 0.1613], ["Si", 0.5, 0.8333, 0.1613], ["Si", 0.5, 0.3333, 0.1613], ["Si", 0.6667, 0.6667, 0.1613], ["Si", 0.8333, 0.0, 0.1613], ["Si", 0.6667, 0.1667, 0.1613], ["Si", 0.8333, 0.5, 0.1613], ["Si", 0.0, 0.8333, 0.1613], ["Si", 0.0, 0.3333, 0.1613], ["C", 1.0, 0.5, 0.1746], ["C", 0.1667, 0.8333, 0.1746], ["C", 0.0, 0.0, 0.1746], ["C", 0.1667, 0.3333, 0.1746], ["C", 0.3333, 0.6667, 0.1746], ["C", 0.3333, 0.1667, 0.1746], ["C", 0.5, 0.5, 0.1746], ["C", 0.6667, 0.8333, 0.1746], ["C", 0.5, 1.0, 0.1746], ["C", 0.6667, 0.3333, 0.1746], ["C", 0.8333, 0.6667, 0.1746], ["C", 0.8333, 0.1667, 0.1746], ["Si", 1.0, 0.5, 0.215], ["Si", 0.1667, 0.8333, 0.215], ["Si", 0.0, 0.0, 0.215], ["Si", 0.1667, 0.3333, 0.215], ["Si", 0.3333, 0.6667, 0.215], ["Si", 0.3333, 0.1667, 0.215], ["Si", 0.5, 0.5, 0.215], ["Si", 0.6667, 0.8333, 0.215], ["Si", 0.5, 1.0, 0.215], ["Si", 0.6667, 0.3333, 0.215], ["Si", 0.8333, 0.6667, 0.215], ["Si", 0.8333, 0.1667, 0.215], ["C", 0.1667, 0.6667, 0.2285], ["C", 0.3333, 0.0, 0.2285], ["C", 0.1667, 0.1667, 0.2285], ["C", 0.3333, 0.5, 0.2285], ["C", 0.5, 0.8333, 0.2285], ["C", 0.5, 0.3333, 0.2285], ["C", 0.6667, 0.6667, 0.2285], ["C", 0.8333, 0.0, 0.2285], ["C", 0.6667, 0.1667, 0.2285], ["C", 0.8333, 0.5, 0.2285], ["C", 0.0, 0.8333, 0.2285], ["C", 0.0, 0.3333, 0.2285], ["H", 0.1667, 0.6667, 0.2513], ["H", 0.3333, 0.0, 0.2513], ["H", 0.1667, 0.1667, 0.2513], ["H", 0.3333, 0.5, 0.2513], ["H", 0.5, 0.8333, 0.2513], ["H", 0.5, 0.3333, 0.2513], ["H", 0.6667, 0.6667, 0.2513], ["H", 0.8333, 0.0, 0.2513], ["H", 0.6667, 0.1667, 0.2513], ["H", 0.8333, 0.5, 0.2513], ["H", 0.0, 0.8333, 0.2513], ["H", 0.0, 0.3333, 0.2513], ["O", 0.8206, 0.7272, 0.8376], ["O", 0.9922, 0.519, 0.6207], ["Si", 0.6384, 0.8356, 0.7561], ["O", 0.9465, 0.0055, 0.8174], ["N", 0.0381, 0.8954, 0.67], ["Si", 0.3364, 0.0135, 0.7021], ["Si", 0.1381, 0.3896, 0.7516], ["O", 0.0068, 0.7492, 0.9266], ["O", 0.4794, 0.2977, 0.7396], ["O", 0.024, 0.8796, 0.764], ["Si", 0.105, 0.9067, 0.9427], ["N", 0.7771, 0.1346, 0.6944], ["O", 0.0875, 0.8632, 0.8176], ["O", 0.3627, 0.323, 0.9261], ["Si", 0.0544, 0.2809, 0.6487], ["Si", 0.9485, 0.0578, 0.8894], ["Si", 0.6205, 0.8871, 0.8605], ["Si", 0.4984, 0.3373, 0.6304], ["O", 0.4378, 0.0476, 0.8257], ["O", 0.1512, 0.3051, 0.6206], ["N", 0.3463, 0.6546, 0.6221], ["O", 0.651, 0.8449, 0.9646], ["N", 0.0294, 0.979, 0.8691], ["O", 0.3356, 0.1809, 0.9684], ["O", 0.0375, 0.6476, 0.6727], ["O", 0.2163, 0.7826, 0.7757], ["Si", 0.4984, 0.8377, 0.9533], ["N", 0.7296, 0.2514, 0.7466], ["Si", 0.4655, 0.3298, 0.954], ["O", 0.38, 0.4259, 0.705], ["O", 0.4676, 0.77, 0.7616], ["N", 0.964, 0.0063, 0.7165], ["Si", 0.0121, 0.8578, 0.634], ["O", 0.7277, 0.4991, 0.7527], ["Si", 0.6533, 0.1004, 0.7229], ["O", 0.6443, 0.8177, 0.6213], ["O", 0.8354, 0.4535, 0.9267], ["O", 0.4545, 0.9711, 0.6173], ["O", 0.3384, 0.9855, 0.6674], ["O", 0.312, 0.2177, 0.8725], ["O", 0.4926, 0.3564, 0.6638], ["Si", 0.9913, 0.5025, 0.655], ["O", 0.0125, 0.5517, 0.9662], ["Si", 0.6477, 0.6424, 0.8455], ["Si", 0.1919, 0.2644, 0.9331], ["Si", 0.6225, 0.3213, 0.7565], ["N", 0.2609, 0.1279, 0.7054], ["O", 0.2874, 0.0562, 0.7831], ["N", 0.0621, 0.1872, 0.9102], ["O", 0.2431, 0.3166, 0.7505], ["Si", 0.0508, 0.7739, 0.6924], ["O", 0.2757, 0.9459, 0.8697], ["O", 0.4994, 0.4838, 0.9672], ["Si", 0.6454, 0.0357, 0.9038], ["Si", 0.7433, 0.2959, 0.943], ["O", 0.831, 0.3885, 0.6666], ["O", 0.3725, 0.2681, 0.8205], ["O", 0.2297, 0.5641, 0.7465], ["Si", 0.2984, 0.687, 0.7716], ["O", 0.1989, 0.0184, 0.9168], ["O", 0.8661, 0.7097, 0.6213], ["O", 0.6607, 0.5434, 0.6989], ["O", 0.7219, 0.8679, 0.786], ["Si", 0.9174, 0.8661, 0.738], ["Si", 0.388, 0.6279, 0.8302], ["Si", 0.8033, 0.0063, 0.806], ["Si", 0.2096, 0.0458, 0.8819], ["O", 0.5655, 0.4717, 0.8556], ["N", 0.3521, 0.6869, 0.9625], ["N", 0.6186, 0.3154, 0.9626], ["O", 0.3205, 0.466, 0.847], ["O", 0.0044, 0.9935, 0.6193], ["N", 0.9869, 0.2679, 0.7335], ["O", 0.2909, 0.6134, 0.8026], ["Si", 0.8805, 0.2618, 0.7625], ["O", 0.5183, 0.6266, 0.6648], ["O", 0.6472, 0.3473, 0.6183], ["O", 0.5454, 0.6475, 0.8199], ["O", 0.1923, 0.8543, 0.712], ["O", 0.4945, 0.4763, 0.6169], ["O", 0.0254, 0.9812, 0.9615], ["Si", 0.5098, 0.4941, 0.682], ["O", 0.0955, 0.4371, 0.6624], ["O", 0.5573, 0.0169, 0.8728], ["O", 0.8236, 0.6441, 0.9657], ["N", 0.0537, 0.1817, 0.6769], ["Si", 0.9217, 0.6008, 0.9455], ["N", 0.4285, 0.7888, 0.8485], ["Si", 0.7368, 0.6094, 0.7283], ["O", 0.6078, 0.1432, 0.6542], ["Si", 0.0932, 0.0556, 0.6894], ["O", 0.9183, 0.723, 0.7182], ["O", 0.3595, 0.1888, 0.6183], ["O", 0.824, 0.2318, 0.9636], ["Si", 0.3356, 0.2862, 0.7258], ["O", 0.5087, 0.9889, 0.9667], ["Si", 0.9689, 0.8877, 0.8355], ["Si", 0.3896, 0.3565, 0.8499], ["O", 0.636, 0.7458, 0.8696], ["O", 0.5015, 0.8576, 0.6628], ["O", 0.5336, 0.888, 0.9196], ["Si", 0.4054, 0.9391, 0.8526], ["O", 0.8288, 0.1436, 0.7882], ["N", 0.7735, 0.0093, 0.8869], ["O", 0.1632, 0.3162, 0.9632], ["O", 0.1472, 0.8486, 0.6192], ["Si", 0.1537, 0.8904, 0.7846], ["Si", 0.4932, 0.7291, 0.642], ["Si", 0.935, 0.148, 0.7063], ["O", 0.1897, 0.8665, 0.9662], ["Si", 0.4171, 0.1599, 0.8049], ["O", 0.7014, 0.9823, 0.8327], ["Si", 0.7712, 0.2156, 0.6638], ["Si", 0.4701, 0.9819, 0.6516], ["N", 0.7302, 0.7552, 0.7406], ["O", 0.6897, 0.9837, 0.7389], ["O", 0.8793, 0.2065, 0.6381], ["O", 0.5681, 0.2653, 0.7888], ["O", 0.0304, 0.3898, 0.7779], ["O", 0.6761, 0.1859, 0.9164], ["N", 0.4867, 0.0535, 0.7174]]}, "structure_after_r2scan": {"lattice_angstrom": [[9.228, 5.328, 0.0], [-9.228, 5.328, 0.0], [0.0, 0.0, 46.844]], "sites_fractional": [["Si", 0.9999, 0.5043, 0.5865], ["Si", 0.1649, 0.8333, 0.5847], ["Si", 0.0022, 0.9989, 0.5846], ["Si", 0.167, 0.3287, 0.5859], ["Si", 0.334, 0.6617, 0.5879], ["Si", 0.3352, 0.1662, 0.5835], ["Si", 0.4973, 0.4964, 0.5829], ["Si", 0.6575, 0.8259, 0.5869], ["Si", 0.4905, 0.9905, 0.5843], ["Si", 0.6647, 0.3361, 0.5841], ["Si", 0.8363, 0.6718, 0.5863], ["Si", 0.8324, 0.166, 0.5816], ["C", 0.1672, 0.6662, 0.5729], ["C", 0.3305, 0.9984, 0.5707], ["C", 0.1663, 0.1649, 0.5715], ["C", 0.3292, 0.4948, 0.5715], ["C", 0.4983, 0.8303, 0.5712], ["C", 0.4997, 0.3316, 0.5692], ["C", 0.667, 0.6662, 0.5723], ["C", 0.8308, 0.9972, 0.5738], ["C", 0.6641, 0.1647, 0.5733], ["C", 0.8337, 0.5022, 0.5726], ["C", 0.999, 0.8333, 0.5704], ["C", 0.9999, 0.3343, 0.5733], ["Si", 0.1672, 0.6668, 0.5322], ["Si", 0.3321, 0.999, 0.531], ["Si", 0.1673, 0.1665, 0.5312], ["Si", 0.3322, 0.4988, 0.5316], ["Si", 0.499, 0.8317, 0.5316], ["Si", 0.4998, 0.3332, 0.5303], ["Si", 0.6668, 0.6667, 0.5317], ["Si", 0.8323, 0.9989, 0.5315], ["Si", 0.6661, 0.166, 0.5312], ["Si", 0.8336, 0.5016, 0.5317], ["Si", 0.9999, 0.8331, 0.531], ["Si", 0.0005, 0.3341, 0.5314], ["C", 0.1667, 0.5, 0.5179], ["C", 0.3333, 0.8333, 0.5179], ["C", 0.1667, 1.0, 0.5179], ["C", 0.3333, 0.3333, 0.5179], ["C", 0.5, 0.6667, 0.5179], ["C", 0.5, 0.1667, 0.5179], ["C", 0.6667, 0.5, 0.5179], ["C", 0.8333, 0.8333, 0.5179], ["C", 0.6667, 1.0, 0.5179], ["C", 0.8333, 0.3333, 0.5179], ["C", 0.0, 0.6667, 0.5179], ["C", 0.0, 0.1667, 0.5179], ["Si", 0.1667, 0.5, 0.4775], ["Si", 0.3333, 0.8333, 0.4775], ["Si", 0.1667, 1.0, 0.4775], ["Si", 0.3333, 0.3333, 0.4775], ["Si", 0.5, 0.6667, 0.4775], ["Si", 0.5, 0.1667, 0.4775], ["Si", 0.6667, 0.5, 0.4775], ["Si", 0.8333, 0.8333, 0.4775], ["Si", 0.6667, 1.0, 0.4775], ["Si", 0.8333, 0.3333, 0.4775], ["Si", 0.0, 0.6667, 0.4775], ["Si", 0.0, 0.1667, 0.4775], ["C", 0.1667, 0.6667, 0.464], ["C", 0.3333, 0.0, 0.464], ["C", 0.1667, 0.1667, 0.464], ["C", 0.3333, 0.5, 0.464], ["C", 0.5, 0.8333, 0.464], ["C", 0.5, 0.3333, 0.464], ["C", 0.6667, 0.6667, 0.464], ["C", 0.8333, 0.0, 0.464], ["C", 0.6667, 0.1667, 0.464], ["C", 0.8333, 0.5, 0.464], ["C", 0.0, 0.8333, 0.464], ["C", 0.0, 0.3333, 0.464], ["Si", 0.1667, 0.6667, 0.4238], ["Si", 0.3333, 0.0, 0.4238], ["Si", 0.1667, 0.1667, 0.4238], ["Si", 0.3333, 0.5, 0.4238], ["Si", 0.5, 0.8333, 0.4238], ["Si", 0.5, 0.3333, 0.4238], ["Si", 0.6667, 0.6667, 0.4238], ["Si", 0.8333, 0.0, 0.4238], ["Si", 0.6667, 0.1667, 0.4238], ["Si", 0.8333, 0.5, 0.4238], ["Si", 0.0, 0.8333, 0.4238], ["Si", 0.0, 0.3333, 0.4238], ["C", 1.0, 0.5, 0.4104], ["C", 0.1667, 0.8333, 0.4104], ["C", 0.0, 0.0, 0.4104], ["C", 0.1667, 0.3333, 0.4104], ["C", 0.3333, 0.6667, 0.4104], ["C", 0.3333, 0.1667, 0.4104], ["C", 0.5, 0.5, 0.4104], ["C", 0.6667, 0.8333, 0.4104], ["C", 0.5, 1.0, 0.4104], ["C", 0.6667, 0.3333, 0.4104], ["C", 0.8333, 0.6667, 0.4104], ["C", 0.8333, 0.1667, 0.4104], ["Si", 1.0, 0.5, 0.37], ["Si", 0.1667, 0.8333, 0.37], ["Si", 0.0, 0.0, 0.37], ["Si", 0.1667, 0.3333, 0.37], ["Si", 0.3333, 0.6667, 0.37], ["Si", 0.3333, 0.1667, 0.37], ["Si", 0.5, 0.5, 0.37], ["Si", 0.6667, 0.8333, 0.37], ["Si", 0.5, 1.0, 0.37], ["Si", 0.6667, 0.3333, 0.37], ["Si", 0.8333, 0.6667, 0.37], ["Si", 0.8333, 0.1667, 0.37], ["C", 0.1667, 0.6667, 0.3565], ["C", 0.3333, 0.0, 0.3565], ["C", 0.1667, 0.1667, 0.3565], ["C", 0.3333, 0.5, 0.3565], ["C", 0.5, 0.8333, 0.3565], ["C", 0.5, 0.3333, 0.3565], ["C", 0.6667, 0.6667, 0.3565], ["C", 0.8333, 0.0, 0.3565], ["C", 0.6667, 0.1667, 0.3565], ["C", 0.8333, 0.5, 0.3565], ["C", 0.0, 0.8333, 0.3565], ["C", 0.0, 0.3333, 0.3565], ["H", 0.1667, 0.6667, 0.3337], ["H", 0.3333, 0.0, 0.3337], ["H", 0.1667, 0.1667, 0.3337], ["H", 0.3333, 0.5, 0.3337], ["H", 0.5, 0.8333, 0.3337], ["H", 0.5, 0.3333, 0.3337], ["H", 0.6667, 0.6667, 0.3337], ["H", 0.8333, 0.0, 0.3337], ["H", 0.6667, 0.1667, 0.3337], ["H", 0.8333, 0.5, 0.3337], ["H", 0.0, 0.8333, 0.3337], ["H", 0.0, 0.3333, 0.3337], ["Si", 0.0048, 0.5111, 0.0003], ["Si", 0.1724, 0.8369, 0.0011], ["Si", 0.0033, 0.9951, 0.9974], ["Si", 0.168, 0.3323, 0.9989], ["Si", 0.3365, 0.6695, 0.9979], ["Si", 0.3325, 0.1661, 0.0032], ["Si", 0.4994, 0.502, 0.0016], ["Si", 0.6657, 0.8367, 0.9995], ["Si", 0.5013, 0.998, 0.0013], ["Si", 0.6571, 0.3296, 0.0002], ["Si", 0.8297, 0.6616, 0.0006], ["Si", 0.8323, 0.1802, 0.9977], ["C", 0.171, 0.6709, 0.0138], ["C", 0.3362, 0.0019, 0.0145], ["C", 0.1629, 0.1637, 0.013], ["C", 0.331, 0.499, 0.0128], ["C", 0.5017, 0.8337, 0.015], ["C", 0.4983, 0.3347, 0.0153], ["C", 0.6677, 0.67, 0.013], ["C", 0.8382, 0.0074, 0.0094], ["C", 0.6655, 0.1682, 0.0136], ["C", 0.8297, 0.4957, 0.0135], ["C", 0.999, 0.8306, 0.0129], ["C", 0.0036, 0.3391, 0.0115], ["Si", 0.168, 0.6676, 0.0537], ["Si", 0.3341, 0.9998, 0.0543], ["Si", 0.1651, 0.1658, 0.0536], ["Si", 0.3323, 0.4999, 0.0533], ["Si", 0.4999, 0.8328, 0.054], ["Si", 0.5002, 0.3335, 0.0546], ["Si", 0.6666, 0.6675, 0.0536], ["Si", 0.8346, 0.002, 0.0523], ["Si", 0.6667, 0.1669, 0.0537], ["Si", 0.8324, 0.4987, 0.0537], ["Si", 0.9996, 0.8328, 0.0535], ["Si", 0.0008, 0.3345, 0.0529], ["C", 0.1667, 0.5, 0.0671], ["C", 0.3333, 0.8333, 0.0671], ["C", 0.1667, 1.0, 0.0671], ["C", 0.3333, 0.3333, 0.0671], ["C", 0.5, 0.6667, 0.0671], ["C", 0.5, 0.1667, 0.0671], ["C", 0.6667, 0.5, 0.0671], ["C", 0.8333, 0.8333, 0.0671], ["C", 0.6667, 1.0, 0.0671], ["C", 0.8333, 0.3333, 0.0671], ["C", 0.0, 0.6667, 0.0671], ["C", 0.0, 0.1667, 0.0671], ["Si", 0.1667, 0.5, 0.1075], ["Si", 0.3333, 0.8333, 0.1075], ["Si", 0.1667, 1.0, 0.1075], ["Si", 0.3333, 0.3333, 0.1075], ["Si", 0.5, 0.6667, 0.1075], ["Si", 0.5, 0.1667, 0.1075], ["Si", 0.6667, 0.5, 0.1075], ["Si", 0.8333, 0.8333, 0.1075], ["Si", 0.6667, 1.0, 0.1075], ["Si", 0.8333, 0.3333, 0.1075], ["Si", 0.0, 0.6667, 0.1075], ["Si", 0.0, 0.1667, 0.1075], ["C", 0.1667, 0.6667, 0.121], ["C", 0.3333, 0.0, 0.121], ["C", 0.1667, 0.1667, 0.121], ["C", 0.3333, 0.5, 0.121], ["C", 0.5, 0.8333, 0.121], ["C", 0.5, 0.3333, 0.121], ["C", 0.6667, 0.6667, 0.121], ["C", 0.8333, 0.0, 0.121], ["C", 0.6667, 0.1667, 0.121], ["C", 0.8333, 0.5, 0.121], ["C", 0.0, 0.8333, 0.121], ["C", 0.0, 0.3333, 0.121], ["Si", 0.1667, 0.6667, 0.1613], ["Si", 0.3333, 0.0, 0.1613], ["Si", 0.1667, 0.1667, 0.1613], ["Si", 0.3333, 0.5, 0.1613], ["Si", 0.5, 0.8333, 0.1613], ["Si", 0.5, 0.3333, 0.1613], ["Si", 0.6667, 0.6667, 0.1613], ["Si", 0.8333, 0.0, 0.1613], ["Si", 0.6667, 0.1667, 0.1613], ["Si", 0.8333, 0.5, 0.1613], ["Si", 0.0, 0.8333, 0.1613], ["Si", 0.0, 0.3333, 0.1613], ["C", 1.0, 0.5, 0.1746], ["C", 0.1667, 0.8333, 0.1746], ["C", 0.0, 0.0, 0.1746], ["C", 0.1667, 0.3333, 0.1746], ["C", 0.3333, 0.6667, 0.1746], ["C", 0.3333, 0.1667, 0.1746], ["C", 0.5, 0.5, 0.1746], ["C", 0.6667, 0.8333, 0.1746], ["C", 0.5, 1.0, 0.1746], ["C", 0.6667, 0.3333, 0.1746], ["C", 0.8333, 0.6667, 0.1746], ["C", 0.8333, 0.1667, 0.1746], ["Si", 1.0, 0.5, 0.215], ["Si", 0.1667, 0.8333, 0.215], ["Si", 0.0, 0.0, 0.215], ["Si", 0.1667, 0.3333, 0.215], ["Si", 0.3333, 0.6667, 0.215], ["Si", 0.3333, 0.1667, 0.215], ["Si", 0.5, 0.5, 0.215], ["Si", 0.6667, 0.8333, 0.215], ["Si", 0.5, 1.0, 0.215], ["Si", 0.6667, 0.3333, 0.215], ["Si", 0.8333, 0.6667, 0.215], ["Si", 0.8333, 0.1667, 0.215], ["C", 0.1667, 0.6667, 0.2285], ["C", 0.3333, 0.0, 0.2285], ["C", 0.1667, 0.1667, 0.2285], ["C", 0.3333, 0.5, 0.2285], ["C", 0.5, 0.8333, 0.2285], ["C", 0.5, 0.3333, 0.2285], ["C", 0.6667, 0.6667, 0.2285], ["C", 0.8333, 0.0, 0.2285], ["C", 0.6667, 0.1667, 0.2285], ["C", 0.8333, 0.5, 0.2285], ["C", 0.0, 0.8333, 0.2285], ["C", 0.0, 0.3333, 0.2285], ["H", 0.1667, 0.6667, 0.2513], ["H", 0.3333, 0.0, 0.2513], ["H", 0.1667, 0.1667, 0.2513], ["H", 0.3333, 0.5, 0.2513], ["H", 0.5, 0.8333, 0.2513], ["H", 0.5, 0.3333, 0.2513], ["H", 0.6667, 0.6667, 0.2513], ["H", 0.8333, 0.0, 0.2513], ["H", 0.6667, 0.1667, 0.2513], ["H", 0.8333, 0.5, 0.2513], ["H", 0.0, 0.8333, 0.2513], ["H", 0.0, 0.3333, 0.2513], ["O", 0.8265, 0.7173, 0.8386], ["O", 0.9912, 0.5079, 0.6211], ["Si", 0.6435, 0.822, 0.7565], ["O", 0.9539, 0.9943, 0.8174], ["N", 0.039, 0.8839, 0.67], ["Si", 0.3394, 0.0017, 0.7027], ["Si", 0.1414, 0.3748, 0.7524], ["O", 0.0052, 0.7454, 0.9266], ["O", 0.4838, 0.286, 0.7398], ["O", 0.0298, 0.8639, 0.7641], ["Si", 0.1047, 0.9019, 0.9429], ["N", 0.7801, 0.1224, 0.695], ["O", 0.0922, 0.85, 0.818], ["O", 0.366, 0.3211, 0.9259], ["Si", 0.0551, 0.2685, 0.649], ["Si", 0.9552, 0.0508, 0.8895], ["Si", 0.6256, 0.8753, 0.8613], ["Si", 0.4978, 0.3328, 0.6305], ["O", 0.4455, 0.0365, 0.8261], ["O", 0.1505, 0.2985, 0.6205], ["N", 0.3456, 0.6494, 0.6225], ["O", 0.6515, 0.8423, 0.9649], ["N", 0.036, 0.9698, 0.8694], ["O", 0.3366, 0.1797, 0.9682], ["O", 0.0416, 0.6361, 0.6729], ["O", 0.222, 0.7687, 0.7767], ["Si", 0.4989, 0.8342, 0.9534], ["N", 0.7321, 0.2358, 0.7473], ["Si", 0.4679, 0.3274, 0.9538], ["O", 0.3828, 0.4165, 0.7062], ["O", 0.4731, 0.7556, 0.7625], ["N", 0.9689, 0.9939, 0.7171], ["Si", 0.0123, 0.8511, 0.6339], ["O", 0.7337, 0.4856, 0.752], ["Si", 0.6553, 0.0851, 0.7235], ["O", 0.6433, 0.8103, 0.6215], ["O", 0.8351, 0.4498, 0.9266], ["O", 0.4588, 0.9706, 0.6177], ["O", 0.3394, 0.975, 0.6678], ["O", 0.3202, 0.2079, 0.8734], ["O", 0.4892, 0.3483, 0.6639], ["Si", 0.9932, 0.4906, 0.6553], ["O", 0.0112, 0.5488, 0.9662], ["Si", 0.6537, 0.6319, 0.8466], ["Si", 0.1955, 0.2624, 0.9331], ["Si", 0.6266, 0.3081, 0.7565], ["N", 0.2649, 0.1171, 0.7061], ["O", 0.2928, 0.0427, 0.7837], ["N", 0.0678, 0.1826, 0.9098], ["O", 0.2471, 0.3026, 0.7516], ["Si", 0.054, 0.7632, 0.6921], ["O", 0.2827, 0.9363, 0.8704], ["O", 0.5003, 0.4805, 0.9671], ["Si", 0.6523, 0.0289, 0.904], ["Si", 0.7443, 0.2913, 0.9428], ["O", 0.8338, 0.3778, 0.6674], ["O", 0.3788, 0.2547, 0.8215], ["O", 0.2342, 0.5495, 0.7474], ["Si", 0.3037, 0.6726, 0.7723], ["O", 0.2033, 0.0111, 0.9171], ["O", 0.866, 0.7042, 0.6214], ["O", 0.6617, 0.5343, 0.6987], ["O", 0.729, 0.8561, 0.7862], ["Si", 0.9226, 0.8531, 0.7385], ["Si", 0.3938, 0.6157, 0.8311], ["Si", 0.8092, 0.9935, 0.8065], ["Si", 0.2156, 0.036, 0.8824], ["O", 0.5726, 0.4606, 0.8564], ["N", 0.353, 0.6842, 0.9627], ["N", 0.6194, 0.3111, 0.9623], ["O", 0.3273, 0.4539, 0.8477], ["O", 0.0064, 0.9885, 0.6196], ["N", 0.9904, 0.2532, 0.7342], ["O", 0.2967, 0.5993, 0.8033], ["Si", 0.8838, 0.2476, 0.7631], ["O", 0.5155, 0.6181, 0.6655], ["O", 0.6456, 0.3404, 0.6186], ["O", 0.552, 0.637, 0.8209], ["O", 0.1934, 0.8432, 0.7121], ["O", 0.497, 0.4737, 0.6172], ["O", 0.0263, 0.9779, 0.9616], ["Si", 0.509, 0.4857, 0.6825], ["O", 0.0962, 0.4244, 0.6629], ["O", 0.565, 0.006, 0.8728], ["O", 0.8233, 0.6411, 0.9658], ["N", 0.0563, 0.1694, 0.6772], ["Si", 0.9202, 0.597, 0.9455], ["N", 0.4338, 0.777, 0.8492], ["Si", 0.7408, 0.5967, 0.7281], ["O", 0.6091, 0.1364, 0.6558], ["Si", 0.0975, 0.0445, 0.6897], ["O", 0.9215, 0.7098, 0.718], ["O", 0.3578, 0.1858, 0.6183], ["O", 0.8252, 0.23, 0.9638], ["Si", 0.3393, 0.2746, 0.7264], ["O", 0.5093, 0.9857, 0.9667], ["Si", 0.9752, 0.8771, 0.836], ["Si", 0.3971, 0.3452, 0.8506], ["O", 0.6395, 0.7336, 0.8708], ["O", 0.5047, 0.8516, 0.6629], ["O", 0.5359, 0.8835, 0.9198], ["Si", 0.4112, 0.9275, 0.8531], ["O", 0.8319, 0.1307, 0.789], ["N", 0.779, 0.9985, 0.8879], ["O", 0.1653, 0.3145, 0.963], ["O", 0.1473, 0.8421, 0.6194], ["Si", 0.1592, 0.8768, 0.7852], ["Si", 0.4929, 0.7215, 0.6422], ["Si", 0.9375, 0.1342, 0.7068], ["O", 0.1889, 0.8622, 0.9664], ["Si", 0.4231, 0.1476, 0.8054], ["O", 0.709, 0.9675, 0.8334], ["Si", 0.7729, 0.2045, 0.6647], ["Si", 0.4726, 0.9755, 0.6519], ["N", 0.7355, 0.7419, 0.7411], ["O", 0.6945, 0.9699, 0.7393], ["O", 0.8795, 0.1945, 0.6389], ["O", 0.5726, 0.2556, 0.7891], ["O", 0.0339, 0.3752, 0.7785], ["O", 0.6837, 0.1803, 0.9161], ["N", 0.488, 0.0367, 0.7183]]}, "definitions": "The barrier for holes is the channel's valence edge less the insulator's, and that for electrons is the insulator's conduction edge less the channel's. By our own rule, the glass's valence edge passes over one filled level for every 20 anions, which in oxides usually puts it 0.2 to 0.7 eV under the highest, and with nitrogen can put it further. Its conduction edge passes over up to as many empty levels that are spread over fewer than ten atoms.", "run_times": ["r²SCAN and HSE06 on the channel's crystal (8 atoms): 8 s on 16 vCPUs (Intel Xeon).", "melt, quench and vibrations of the glass with PET-MAD, 6 runs (121 atoms): 1,526 to 1,768 s each on 4 vCPUs (Intel Xeon).", "r²SCAN relaxation of the glass in the DFT code, 6 runs (121 atoms): 119 to 493 s each on 16 vCPUs (AMD EPYC, Intel Xeon).", "levels of the glass in the DFT code, once with HSE06 and twice with dielectric-dependent PBE0, 6 runs (121 atoms): 172 to 542 s each on 16 vCPUs (AMD EPYC, Intel Xeon).", "melt and quench of the insulator on the channel with PET-MAD, 10 runs (289 atoms): 867 to 2,066 s each on 16 vCPUs (AMD EPYC, Intel Xeon).", "r²SCAN relaxation of the stack in the DFT code, 10 runs (385 atoms): 132 to 628 s each on 16 vCPUs (AMD EPYC, Intel Xeon)."]}